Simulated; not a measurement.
{"formula": "YRu2Ga3", "space_group": "Cmcm", "property": "Bader charges", "method": {"name": "r²SCAN, with Bader's analysis of the density", "program": "our DFT code", "known_error": "In our tests on over 100 crystals, our DFT code's and VASP's mean charges of an element differed by 0.01 e in the median, and by about 0.3 e at most, in perchlorates, where our DFT code's match a calculation with all the electrons."}, "notes": ["Sites are numbered by element in the order of the structure's list, and are given only where an element's atoms differ by 0.05 e or more.", "A Bader charge is not an oxidation state: in a salt it's usually smaller, and in an alloy it also counts how the atoms share the space.", "Our own script averages the atoms' charges, and gives any maximum of the density on a bond between two like atoms of a non-metal or metalloid to those atoms.", "Electrons between the atoms, as in an electride, count as an atom's unless the density has a maximum there."], "values": {"mean_charges_e": {"Y": 1.7, "Ru": -0.87, "Ga": 0.02}, "charges_of_unlike_sites_e": {"Ga1": 0.11, "Ga2": -0.03}, "mean_basin_volumes_Å3": {"Y": 16.3, "Ru": 19.9, "Ga": 15.8}}, "structure": {"cell": {"a": 9.259, "b": 7.761, "c": 5.773}, "sites": [["Y", "4c", 0, 0.1426, 0.25], ["Ru", "8e", 0.2812, 0, 0], ["Ga", "4c", 0, 0.521, 0.25], ["Ga", "8g", 0.1747, 0.7763, 0.25]], "relaxed_in": "r²SCAN", "starting_structure": "a calculated one from the Alexandria database"}, "ground_state": {"method": "r²SCAN", "program": "our DFT code", "energy_above_hull_meV_per_atom": 43, "magnetic_order": "none"}, "run_times": {"this_property": ["Our DFT code, r²SCAN single point with Bader charges (12 atoms, 448 k-points): 14 s on 16 vCPUs (AMD EPYC)."]}}